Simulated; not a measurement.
{"formula": "Sc6PtAs2Se3", "space_group": "C2/m", "property": "plasma frequency and Fermi velocity", "method": {"name": "r²SCAN", "program": "The DFT code and BoltzTraP2 26.3.1", "known_error": "In our tests on 28 metals, its plasma frequencies missed the measured ones by 13% in the median and were mostly too high, most of all in the magnets Fe and FeSn, at 1.7 and 2.6 times the measured."}, "notes": ["BoltzTraP2 interpolated the bands from 1897 irreducible k-points. The sums over the Fermi surface are at 300 K, without spin–orbit coupling. The plasma frequency is Drude's, unscreened. All electrons are taken to have one mean free path λ, which isn't calculated. Correlations that make electrons heavier are left out."], "structure": {"cell": {"a": 16.989, "b": 3.838, "c": 7.791, "beta": 103.81}, "sites": [["Sc", "4i", 0.1635, 0, 0.0885], ["Sc", "4i", 0.1702, 0, 0.5755], ["Sc", "4i", 0.4984, 0, 0.7623], ["Pt", "2a", 0, 0, 0], ["As", "4i", 0.3335, 0, 0.6663], ["Se", "2c", 0, 0, 0.5], ["Se", "4i", 0.3308, 0, 0.1682]], "relaxed_in": "r²SCAN", "starting_structure": "a calculated one from the Alexandria database"}, "values": {"plasma_frequency_eV": 2.53, "rms_fermi_velocity_1e5_m_per_s": 3.17, "resistivity_times_mean_free_path_1e-16_ohm_m2": 26.2, "lowest_plasma_frequency_eV": 1.88, "highest_plasma_frequency_eV": 2.83, "resistivity_times_mean_free_path_along_best_axis_1e-16_ohm_m2": 21.8, "resistivity_times_mean_free_path_along_worst_axis_1e-16_ohm_m2": 40.7}, "ground_state": {"method": "r²SCAN", "program": "dft", "energy_above_hull_meV_per_atom": 52, "magnetic_order": "none"}, "notes_on_the_results": {"notes": ["The plasma frequency is 2.83 eV along b, 2.78 at 6° from c and 1.88 at 6° from the normal to the bc plane, with a root mean square of 2.53. On their own k-mesh, these sums have 0.50 states per eV and atom at the Fermi level.", "The resistivity times λ is 21.8 × 10⁻¹⁶ Ω m² at 6° from c, 22.6 along b and 40.7 at 6° from the normal to the bc plane, with a harmonic mean of 26.2."]}, "run_times": {"this_property": ["r²SCAN single point with band energies, 7 runs (12 atoms, 200 k-points): from 13 s (bands at 86 k-points) to 90 s (bands at 1,897 k-points) on 16 vCPUs, summing to 4.0 min.", "BoltzTraP2, band interpolation and Boltzmann transport, 4 runs (12 atoms, 4 bands): from 2 s (86 irreducible k-points) to 14 s (1,897 irreducible k-points) on 4 vCPUs (Intel Xeon), summing to 21 s.", "Together these used 65 vCPU-minutes."]}}